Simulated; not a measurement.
{"formula": "ZrO2", "space_group": "P2_1/c", "property": "point defect", "of": {"defect": "S on O's site", "site": ["O", "4e", 0.4311, 0.1671, 0.6554]}, "method": {"name": "r²SCAN supercell at one k-point, searched from several starting structures in PBEsol, corrected for its size, and set against HSE06's band edges", "program": "VASP 6.6.1, with our DFT code for the band edges and the permittivity, and pydefect 0.10.1 for the correction"}, "notes": ["The remaining notes are on the crystal's structure and ground state.", "The gap in r²SCAN is typically 20 to 30% too narrow, by our tests."], "caution": "Some of these results are doubtful; see the notes after them.", "structure": {"cell": {"a": 5.154, "b": 5.226, "c": 5.331, "beta": 99.41}, "sites": [["Zr", "4e", 0.2239, 0.0421, 0.2903], ["O", "4e", 0.0503, 0.7573, 0.0222], ["O", "4e", 0.4311, 0.1671, 0.6554]], "relaxed_in": "r²SCAN", "starting_structure": "a calculated one from the Open Quantum Materials Database"}, "values": {"host_band_gap_eV": 5.21, "stable_charges": [4, 2, 0, -2], "further_charges_may_be_stable": true, "transition_levels": [{"charges": "+4/+2", "above_valence_band_eV": 1.5, "below_conduction_band_eV": 3.7}, {"charges": "+2/0", "above_valence_band_eV": 1.98, "below_conduction_band_eV": 3.22}, {"charges": "0/-2", "above_valence_band_eV": 5.13, "below_conduction_band_eV": 0.07}], "formation_energy_with_fermi_level_at_valence_band_top_eV": {"+4": -4.87, "+3": -3.13, "+2": -1.87, "+1": 0.42, "0": 2.09, "-1": 7.37, "-2": 12.36}, "formation_energy_with_fermi_level_in_mid_gap_eV": 2.09, "growth_for_these_energies": {"favours_the_defect": "most", "chemical_potentials_from_elements_at_0_K_eV": {"S": -1.79, "O": -4.62}, "in_equilibrium_with": ["solid ZrOS from the Materials Project"]}, "capture_of_a_carrier": {"charge_before": 2, "captures": "electron", "zero_phonon_line_eV": 2.91, "relaxation_energy_eV": 2.41, "mean_phonon_energy_meV": 32, "huang_rhys_factor": 76.2, "classical_barrier_to_nonradiative_capture_eV": 0.03, "emission_peak_if_radiative_eV": null, "emission_width_at_300_K_eV": null}}, "ground_state": {"method": "r²SCAN", "program": "our DFT code", "energy_above_hull_meV_per_atom": 0, "magnetic_order": "none"}, "notes_on_the_results": {"notes": ["Charges from +4 to −2 were calculated, in a supercell of 72 atoms whose images lie 9.6 Å apart. There, at one mean-value k-point, away from Γ, VASP relaxed 25 defect structures with PBEsol, and then, with r²SCAN, the best at each charge that the defect held. A relaxation stops, often at its first step in the second functional, once it is predicted to gain under 4 meV more in the first or 8 meV in the second, and that gain is counted. One that runs out of steps may have up to 50 meV left. The size correction (after Kumagai and Oba) uses a static permittivity of 17 to 23 by axis. Of two sites it is on the one that is lowest at a charge of 0, by 0.37 eV in PBEsol. Its other charges were started only there, and on another site its levels may differ.", "Aligned by the mean electrostatic potential, HSE06's valence-band top lies 0.70 eV below r²SCAN's, and its conduction-band bottom 0.36 eV above r²SCAN's, whose gap is 4.15 eV with the supercell's settings. Unless it is said below, a deep level stays put while those edges move, so its depth changes by that edge's shift.", "The level (+4/+2) takes more than one electron at once (negative U), and there the charge +3 lies 0.24 eV higher. The level (+2/0) takes more than one electron at once (negative U), and there the charge +1 lies 0.31 eV higher. The level (0/−2) takes more than one electron at once (negative U), and there the charge −1 lies 0.14 eV higher.", "At a charge of 0, it has 3 Zr at 2.40 to 2.61 Å and 5 O at 2.69 to 2.88 Å, where O had 3 Zr at 2.05 to 2.16 Å and 5 O at 2.55 to 2.97 Å, and lies 0.8 Å off the site. At a charge of +2, it has 1 O at 1.75 Å, where O had 3 Zr at 2.05 to 2.16 Å (of which 3 Zr are now 2.42 to 3.35 Å away), and lies 1.5 Å off the site. At a charge of −2, it has 4 Zr at 2.38 to 2.69 Å and 4 O at 2.59 to 2.83 Å, where O had 3 Zr at 2.05 to 2.16 Å and 2 O at 2.85 to 2.96 Å, and lies 1.1 Å off the site. At a charge of +4, it has 2 O at 1.61 Å, where O had 3 Zr at 2.05 to 2.16 Å (of which 3 Zr are now 2.51 to 3.08 Å away), and lies 1.2 Å off the site, and one O atom has moved 0.8 Å towards the defect's site.", "At a charge of +2 the defect can capture an electron from the conduction-band bottom, which frees 2.91 eV. The atoms then move, by 5.0 amu^½ Å in mass-weighted distance, and give 2.41 eV to phonons, so the emission peaks at 0.50 eV. Of that relaxation, 0.28 eV is the correction for the cell's size, mostly for the ions' polarisation beyond it. The motion and its forces are only those within the cell. By the forces that set off that motion, the phonons' mean energy is 32 meV, and so the Huang–Rhys factor is 76. That makes the band 0.65 eV wide at half its height in the cold, and 0.88 eV at 300 K. The two states' parabolas cross 0.03 eV up, which is the classical barrier to capture without light. Any error in HSE06's gap passes into these energies. This capture is at the level (+2/+1), 2.29 eV above the valence-band top and 2.91 eV below the conduction-band bottom. That isn't among the levels above, since the state at a charge of +1 misses being stable by 0.31 eV where it comes nearest. In that state, with one unpaired electron and 71% of the atoms' spin on one S and one O, it has 7 O at 2.43 to 2.96 Å and 4 Zr at 2.46 to 2.95 Å, where O had 3 Zr at 2.05 to 2.16 Å and 3 O at 2.55 to 2.97 Å, and lies 1.1 Å off the site. Stiff modes rule the phonons' mean energy, so the Huang–Rhys factor is a lower bound. By these energies so much of what the capture frees goes to phonons that it would hardly give light, so its peak and width are only for information. In our tests in GaN, this method's emission peaks were 0.15 to 0.9 eV too low.", "That near the conduction-band bottom, and at so high a charge, (0/−2) may not lie in the gap at all, given the error of the correction for the cell's size.", "O₂ is taken as no richer than at 1000 K and 1 bar, and all else is at 0 K. With the Fermi level less than 1.22 eV above the valence-band top its energy is below zero, so it would form until it had pushed the Fermi level back.", "The size correction reaches 2.1 eV, so the energy at a charge of +4 is less sure. The level (0/−2) lies inside r²SCAN's own conduction band, and would leave the gap if it moved with that edge to HSE06's. No charge more positive than +4 was calculated, though it may reach one, so a level may be missing, and the formation energy too high. An electron that might trap itself beside it wasn't sought. Only the nearest neighbours are listed, so longer bonds may be left out. HSE06 often makes so wide a gap too narrow, by a few tenths of an eV or, in the widest, by over 2 eV, so levels may lie further from one edge or both than is given, and one just inside the true gap may be missed. The edges' error also passes into the formation energies of charged states, and of those with a shallow or localised carrier.", "The remaining notes are on the crystal's structure and ground state.", "The crystal's relaxation moved far from the starting structure."], "on_the_method": {"known_error": "This sort of defect wasn't checked systematically, but donors' levels deeper than 0.1 eV were 0.4 eV from measured ones on average, and anion vacancies' 0.6 eV; formation energies were 0.5 eV off for Schottky and Frenkel pairs, nearly all in halides, and a like calculation of neutral oxygen vacancies was 0.8 eV off."}}, "run_times": {"this_property": ["Our DFT code, r²SCAN single point (12 atoms, 72 k-points): 22 s on 4 vCPUs (Intel Xeon).", "Our DFT code, HSE06 single point with band energies (12 atoms, 40 k-points, bands at 3 k-points): 31 s on 16 vCPUs (AMD EPYC).", "Our DFT code, r²SCAN single point with band energies (12 atoms, 126 k-points, bands at 4 k-points): 12 s on 4 vCPUs (Intel Xeon).", "Our DFT code, r²SCAN DFPT Γ-point phonons, permittivity and Born charges with their ground state (12 atoms, 72 k-points, further k-points of its own for the field's response): 23 s on 16 vCPUs (AMD EPYC).", "pydefect, finite-size charge corrections, 28 runs: 2 to 3 s each on 4 vCPUs (AMD EPYC), summing to 77 s.", "Its runs, timed or not, include those on the perfect crystal, and any on an element, but not those behind its hull of competing phases."]}}